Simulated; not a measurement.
{"formula": "CsPbI3", "space_group": "Pnma", "property": "an insulator's quasiparticle gap, as photoemission measures it", "method": {"name": "G₀W₀, starting from the crystal as relaxed in r²SCAN+rVV10", "program": "dft", "settings": {"start": "r²SCAN"}, "as_run": ["G₀W₀ from r²SCAN, by the DFT code, on the structure that r²SCAN+rVV10 relaxed in the DFT code, with the screening's full dependence on frequency and without spin–orbit coupling or phonons."], "by_quantity": ["band gap, least direct gap: G₀W₀ from r²SCAN"], "in_general": "One step of many-body perturbation theory corrects a starting functional's band edges for screened exchange and correlation. Excitons, phonons and spin–orbit coupling, which usually lower absorption edges, are left out. Started from r²SCAN it averaged 0.1 eV above 24 simple solids' measured gaps, and started from HSE06 0.3, scattering by 0.2. From r²SCAN, shallow filled d levels left gaps too narrow, by 1.4 eV in CuCl and 0.5 in ZnO, probably partly because our basis is incomplete. The DFT code calculates the quasiparticle levels. Our own scripts extrapolate them in plane waves and k-points, interpolate the corrections onto the crystal's denser bands, and for heavy atoms may estimate spin–orbit coupling from its effect in r²SCAN.", "caveats": ["Two forms have this group. This is the black perovskite, and the yellow form is calculated apart."]}, "notes": ["G₀W₀ from r²SCAN, by the DFT code, on the structure that r²SCAN+rVV10 relaxed in the DFT code, with the screening's full dependence on frequency and without spin–orbit coupling or phonons."], "structure": {"cell": {"a": 9.057, "b": 12.462, "c": 8.275}, "sites": [["Cs", "4c", 0.09, 0.25, 0.4608], ["Pb", "4a", 0, 0, 0], ["I", "4c", 0.4975, 0.25, 0.5826], ["I", "8d", 0.1898, 0.5392, 0.6788]], "relaxed_in": "r²SCAN+rVV10", "starting_structure": "a measured one from the Crystallography Open Database"}, "values": {"band_gap_by_G₀W₀_from_r²SCAN_in_eV": 3.05, "least_direct_gap_by_G₀W₀_from_r²SCAN_in_eV": 3.05, "excess_of_the_least_direct_gap_over_the_band_gap_by_G₀W₀_from_r²SCAN_in_eV": 0}, "notes_on_the_results": {"notes": ["Band gap by G₀W₀: 3.05 eV, direct, at Γ.", "In r²SCAN without rVV10, G₀W₀'s two edge states lie 2.08 eV apart. With bare exact exchange in place of r²SCAN's exchange and correlation they would lie 6.8 eV apart, so screening takes back 3.7 eV. The quasiparticles' weights Z are 0.78 at the top and 0.79 at the bottom.", "Convergence: 8 k-points, with the screening and the empty bands cut off at 100 eV, give an unconverged 2.86 eV. Extrapolating the mesh, from 4 and 8 points, changes that by +0.02 eV. Extrapolating the basis, by runs with harder PAW files and cutoffs of up to 260 eV on a coarser mesh, and by a remainder that is fitted to higher cutoffs in small cells, changes it by +0.18 eV. The numerical error is about ±0.06 eV, mostly from the basis.", "Spin–orbit coupling narrows r²SCAN's gap by 1.08 eV, and with its effect on each edge G₀W₀ would give about 1.97 eV."], "on_the_method": {"caveats": ["The numerical error is about ±0.06 eV, mostly from the basis."], "uncertainty_of_the_calculation": {"band gap": "0.06 eV"}}}, "run_times": {"this_calculation": ["G₀W₀@r²SCAN quasiparticle energies with their ground state, 2 runs (20 atoms): 53 s (1 k-point, 2,446 bands, 105 eV screening cutoff) and 91 s (4 k-points, 2,269 bands, 100 eV screening cutoff) on 16 vCPUs (AMD EPYC).", "G₀W₀@r²SCAN quasiparticle energies with their ground state, 3 runs (20 atoms): from 93 s (8 k-points, 2,269 bands, 100 eV screening cutoff) to 6.3 min (1 k-point, 9,055 bands, 260 eV screening cutoff) on 60 vCPUs (AMD EPYC), summing to 12 min.", "G₀W₀@r²SCAN quasiparticle energies with their ground state (20 atoms, 1 k-point, 2,269 bands, 100 eV screening cutoff): 80 s on 4 vCPUs (Intel Xeon).", "r²SCAN+rVV10 single point with band energies (20 atoms, 18 k-points, bands at 1 k-point): 32 s on 4 vCPUs (Intel Xeon).", "r²SCAN single point (20 atoms, 18 k-points): 33 s on 4 vCPUs (Intel Xeon).", "r²SCAN single point (20 atoms, 54 k-points): 19 s on 16 vCPUs (AMD EPYC).", "r²SCAN single point with band energies (20 atoms, 18 k-points, bands at 47 k-points): 37 s on 16 vCPUs (AMD EPYC).", "r²SCAN single point with band energies (20 atoms, 18 k-points, bands at 4 k-points): 46 s on 4 vCPUs (Intel Xeon).", "r²SCAN+SOC single point with band energies (20 atoms, 18 k-points, with a search for the band edges over many further k-points): 52 s on 16 vCPUs (AMD EPYC).", "Together these used 13 vCPU-hours."]}}